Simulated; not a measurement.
{"formula": "Ce3Al", "space_group": "P6_3/mmc", "property": "magnetic ordering temperature, exchange couplings and magnons", "method": {"name": "r²SCAN linear response, with a classical Monte Carlo", "program": "The DFT code and UppASD 6.0.2"}, "notes": ["The spins are turned slightly, with all the electrons free to relax, and the energy is mapped on E = −Σ J e·e over pairs of unit vectors, so a positive J favours parallel spins.", "The response is on a k-mesh of 288 points, with 172 empty bands and a smearing of 0.1 eV.", "The Curie–Weiss temperature is much rougher than an ordering temperature, and can have the wrong sign where couplings compete.", "The remaining notes are on the crystal's structure and ground state.", "A real form can lie above another if it is made at high pressure or temperature. DFT can also misrank two forms, as r²SCAN puts rutile above anatase, and hcp Co above bcc.", "r²SCAN leaves the 4f electron of trivalent Ce at the Fermi level, which can make an insulator a metal. A partly filled 4f shell has several states in r²SCAN, and a calculation can end in one that is up to 0.1 eV per atom above the lowest.", "r²SCAN can give a metal moments that are too large, or that the real one lacks, and can choose the wrong order."], "caution": "Some of these results are doubtful; see the notes after them.", "structure": {"cell": {"a": 6.764, "c": 5.336}, "sites": [["Ce", "6h", 0.8164, 0.6328, 0.25], ["Al", "2c", "1/3", "2/3", 0.25]], "relaxed_in": "r²SCAN", "starting_structure": "a measured one from the Crystallography Open Database"}, "values": {"neel_temperature_K": null}, "ground_state": {"method": "r²SCAN", "program": "dft", "energy_above_hull_meV_per_atom": 17, "magnetic_order": "antiferromagnetic", "kind_of_order_is_decided_in_this_method": false}, "notes_on_the_results": {"notes": ["Because of the f moments of Ce, none of the figures below is given as a value.", "In this calculation it is a metal. Its spins are Ce 0.92 μB, with what they induce around them. Spin–orbit coupling is left out, and the functional describes the f moments of Ce badly, so what follows may be far from the truth.", "The chief couplings in meV, each with the first atom's number of such neighbours and how their spins lie: Ce–Ce +7.75 (2 at 3.04 Å, parallel), +4.64 (2 at 3.43 Å, parallel), +2.48 (2 at 3.43 Å, opposed), +4.44 (2 at 3.73 Å, parallel), −0.92 (4 at 4.58 Å, half opposed), −2.39 (1 at 5.06 Å, opposed), +0.53 (1 at 5.06 Å, parallel), −5.43 (2 at 5.34 Å, opposed).", "All of one atom's couplings add up to: Ce +37.8 meV. In such a sum each counts as positive where it favours this order. The model fades them out between 7 and 14 Å, and each sum is of the faded ones, though the chief couplings are given whole. Pairs that the crystal's symmetry relates have different couplings in this order, which no Heisenberg model on a rigid lattice would give. The couplings are therefore averaged for all but the magnons, and then add up to: Ce +31.4 meV. In the model, parallel spins lie 1.3 meV per spin above this order, with the structure held.", "Cooled in UppASD, the model ends in a spiral or canted state, 1.0 meV per spin below this order. That gain is 6.2% of the cooled state's energy. In that state the Ce–Ce pairs at 3.43 Å that are opposed in this order have a mean cosine of +0.38, and the Ce–Ce pairs at 3.43 Å that are parallel in this order have a mean cosine of +0.38.", "In a classical Monte Carlo (UppASD) the cooled state orders at 78 K, against 129 K in mean field. That state isn't the collinear order that was calculated. Couplings from small turns may not hold so far from the calculated order, so they suggest only that turning some spins would lower it. Moments this small change their size as they turn, which the model leaves out, so the temperatures may be wrong by a factor of two or more. The Curie–Weiss temperature is +111 K.", "The remaining notes are on the crystal's structure and ground state.", "Its volume ends 10% smaller than in the measured structure from which it began, which is beyond the usual error.", "The crystal lies 17 meV per atom above another structure of this formula, one from the Materials Project in space group Pm-3m.", "The magnetic order is undecided, since the lowest states are too close to rank with confidence."]}, "run_times": {"this_property": ["r²SCAN single point (16 atoms, 48 k-points, spin-polarised, light settings): 24 s on 4 vCPUs (AMD EPYC).", "r²SCAN single point with exchange couplings (16 atoms, 288 k-points, spin-polarised): 85 min on 16 vCPUs (AMD EPYC).", "UppASD, classical Heisenberg Monte Carlo temperature scan with the model's ground state and spin waves (12 spins and 1,980 couplings per cell, supercells of some thousands of spins): 46 s on 16 vCPUs (AMD EPYC).", "Together these used 23 vCPU-hours."]}}